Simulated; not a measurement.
{"formula": "CeGdS3", "space_group": "Pnma", "property": "Mössbauer parameters", "of": {"nucleus": "155Gd"}, "method": {"name": "r²SCAN", "program": "dft", "known_error": "In our tests its isomer shifts missed 17 measured ones by 0.02 mm/s on average, of a range of 0.7."}, "notes": ["The parameters are for atoms at rest. Velocities are for the γ ray of 86.5 keV. The coupling is eQVzz, for the ground level's tabulated quadrupole moment Q of +1270 mb (Stone, IAEA, INDC(NDS)-0833, 2021).", "The isomer shift is against a source in SmPd₃, from the density at the nucleus by a straight line that is fitted to the measured shifts of 17 sites. Thirteen of those sites are in closely related silicides, and none is in an oxide. In our tests on three metals, Vzz was 0.4 to 1.6 times the measured one.", "Spin–orbit coupling is left out, which can move the gradients at and beside Ce and Gd. In our tests it moved some heavy elements' by next to nothing, and Bi's in Bi₂Se₃ by over half.", "The gradients are those of the magnetic state, whose order, uneven filling of the orbitals or slight distortion can give a site a gradient or an asymmetry that the structure's symmetry forbids.", "The remaining notes are on the crystal's structure and ground state.", "r²SCAN leaves the 4f electron of trivalent Ce at the Fermi level, which can make an insulator a metal. A partly filled 4f shell has several states in r²SCAN, and a calculation can end in one that is up to 0.1 eV per atom above the lowest.", "Beside the open 4f shell of trivalent Ce, Eu or Yb, the gap in r²SCAN usually opens at the 4f levels, and was 4 to 8 times too narrow in our tests on five oxides.", "r²SCAN can choose the wrong magnetic order, or give one to a crystal that really has none."], "caution": "The crystal's structure or ground state is in some doubt; see the notes after the results.", "values": {"sites": {"Gd": {"isomer_shift_mm_per_s": 0.55, "quadrupole_coupling_mm_per_s": -2.61, "Vzz_1e21_V_per_m2": -5.94, "asymmetry": 0.74, "Vzz_axis": "at 50° to its shortest bond (to S)"}}}, "structure": {"cell": {"a": 7.455, "b": 4.034, "c": 15.486}, "sites": [["Ce", "4c", 0.1423, 0.25, 0.202], ["Gd", "4c", 0.2676, 0.25, 0.9564], ["S", "4c", 0.012, 0.25, 0.3945], ["S", "4c", 0.1498, 0.25, 0.7829], ["S", "4c", 0.3734, 0.25, 0.5636]], "relaxed_in": "r²SCAN", "starting_structure": "a guess, made by putting other elements into another crystal's structure, and relaxing or resizing it with learned potentials"}, "ground_state": {"method": "r²SCAN", "program": "dft", "energy_above_hull_meV_per_atom": 0, "magnetic_order": "ferrimagnetic", "kind_of_order_is_decided_in_this_method": false}, "notes_on_the_results": {"notes": ["No hyperfine field is given, since in our tests at Eu and Gd its contact part was 3 to 8 times the whole measured field.", "The remaining notes are on the crystal's structure and ground state.", "Learned potentials relaxed some other structures of this formula and put them higher, and DFT didn't calculate them, so one may still be lower.", "The magnetic order is undecided, since the lowest states are too close to rank with confidence.", "A distortion to a lower symmetry shifts atoms by up to 0.02 Å, which is averaged out in the structure that is given."]}, "run_times": {"this_property": ["r²SCAN single point with electric field gradients (40 atoms, 108 k-points, spin-polarised): 2.0 h on 16 vCPUs (Intel Xeon)."]}}